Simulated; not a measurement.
{"formula": "La3Ag8Zn3", "space_group": "C2/m", "property": "relaxed structure and formation energy", "method": {"name": "r²SCAN", "program": "dft", "known_error": "On alloys and other crystals with few anions or none in our tests, it missed measured formation enthalpies by 0.05 eV per atom and volumes by 1.5% on average. Its competing phases and elements may have used any of our builds. Put on one zero, their energies agreed within 0.13 meV per atom in nine of ten, but about one magnetic run in fifty ended in another state."}, "notes": ["A learned potential took the relaxation's first steps, and DFT finished it. No distortion of lower symmetry was looked for, except any that an order of spins or orbitals brings, so the crystal may be unstable against one.", "The hull is built from a list of measured and predicted phases of these elements, in the same method. Most of those were relaxed by a learned potential and then loosely by DFT, which in a few left the potential's cell as it was.", "In our tests the cohesive energies of 22 transition metals missed by 0.4 eV per atom on average, and a compound carries its elements' errors in proportion.", "The states at the Fermi level are averaged over about 0.1 eV.", "A label such as La1 counts that element's sites, in the structure's order.", "The formation energy is relative to double hcp La, fcc Ag and hcp Zn.", "Our list of phases has no other structure of this formula, so none was compared."], "values": {"formation_energy_eV_per_atom": -0.261, "energy_above_hull_meV_per_atom": 25, "cohesive_energy_eV_per_atom": 3.06, "band_gap_eV": 0.0, "states_at_fermi_level_per_eV_per_atom": 0.56, "unenhanced_sommerfeld_coefficient_mJ_per_K2_per_mol_of_atoms": 1.33, "density_g_per_cm3": 8.26, "volume_Å3_per_atom": 21.19, "magnetic_order": "none", "dimensions_of_bonding": 3, "is_polar": false, "nearest_neighbours_Å": {"Ag–Zn": 2.61, "La–Ag": 3.17}, "neighbours": {"La1": "12 Ag at 3.17 to 3.76 Å, 4 Zn at 3.56 Å and 2 La at 4.02 Å", "La2": "11 Ag at 3.22 to 3.58 Å, 5 Zn (2 at 3.24, 1 at 3.30 and 2 at 3.64 Å) and 1 La at 4.02 Å", "Ag1": "1 Zn at 2.61 Å, 5 Ag (2 at 2.81, 2 at 2.94 and 1 at 2.95 Å) and 4 La (1 at 3.17, 2 at 3.22 and 1 at 3.58 Å) [1 more Ag at 3.50 Å]", "Ag2": "4 Zn (1 at 2.67, 2 at 2.70 and 1 at 2.83 Å), 2 Ag at 2.94 Å and 4 La (1 at 3.21, 2 at 3.26 and 1 at 3.42 Å)", "Ag3": "1 Zn at 2.64 Å, 4 Ag (2 at 2.81, 1 at 2.84 and 1 at 2.95 Å) and 5 La (2 at 3.23, 1 at 3.43 and 2 at 3.45 Å)", "Ag4": "3 Zn (1 at 2.68 and 2 at 2.90 Å), 6 Ag (1 at 2.84, 4 at 2.94 and 1 at 3.41 Å) and 4 La (1 at 3.25, 1 at 3.27 and 2 at 3.76 Å)", "Zn1": "8 Ag (2 at 2.61, 2 at 2.67 and 4 at 2.90 Å) and 4 La at 3.64 Å", "Zn2": "5 Ag at 2.64 to 2.83 Å and 5 La (2 at 3.24, 1 at 3.30 and 2 at 3.56 Å)"}, "shortest_distances_of_other_pairs_Å": {"Zn–Zn": 3.79}, "lowest_mixture_of_other_formulas": [{"formula": "La14Ag51", "space_group": "P-6", "share_of_atoms": 0.707, "formation_energy_eV_per_atom": -0.253, "structure_is_from": "the Materials Project"}, {"formula": "LaZn4", "space_group": "Cmcm", "share_of_atoms": 0.268, "formation_energy_eV_per_atom": -0.372, "structure_is_from": "the Materials Project"}, {"formula": "LaAg2", "space_group": "Imma", "share_of_atoms": 0.026, "formation_energy_eV_per_atom": -0.3, "structure_is_from": "the Materials Project"}], "energy_above_that_mixture_meV_per_atom": 25}, "structure": {"cell": {"a": 16.333, "b": 4.703, "c": 9.28, "beta": 123.66}, "sites": [["La", "2a", 0, 0, 0], ["La", "4i", 0.2954, 0, 0.2954], ["Ag", "4i", 0.1254, 0, 0.8349], ["Ag", "4i", 0.132, 0, 0.4158], ["Ag", "4i", 0.3375, 0, 0.9721], ["Ag", "4i", 0.4969, 0, 0.6804], ["Zn", "2c", 0, 0, 0.5], ["Zn", "4i", 0.334, 0, 0.6846]], "relaxed_in": "r²SCAN", "before_relaxation": {"source": "a calculated one from the Alexandria database", "space_group": "C2/m", "cell": {"a": 16.385, "b": 4.757, "c": 9.375, "beta": 123.75}, "sites": [["La", "2a", 0, 0, 0], ["La", "4i", 0.2938, 0, 0.2938], ["Ag", "4i", 0.1274, 0, 0.837], ["Ag", "4i", 0.1339, 0, 0.4171], ["Ag", "4i", 0.3398, 0, 0.9735], ["Ag", "4i", 0.4973, 0, 0.6743], ["Zn", "2c", 0, 0, 0.5], ["Zn", "4i", 0.336, 0, 0.6871]]}}, "notes_on_the_results": {"notes": ["The relaxed crystal is itself among the listed phases, one from Alexandria.", "No lower state came from starting with parallel or opposed spins."]}, "run_times": {"relaxation_and_ground_state": ["The learned potential PET-MAD, first guess at the structure, which DFT may not use (14 atoms): 14 s on 4 vCPUs (AMD EPYC).", "r²SCAN single point, 2 runs (14 atoms): 19 s (135 k-points, light settings) and 33 s (40 k-points, spin-polarised) on 4 vCPUs (AMD EPYC).", "r²SCAN single point, 11 runs: from 8 s (14 atoms, 144 k-points, light settings) to 46 s (28 atoms, 72 k-points, spin-polarised, light settings) on 16 vCPUs (AMD EPYC), summing to 3.9 min.", "r²SCAN relaxation (14 atoms, 135 k-points, 5 steps): 18 s on 16 vCPUs (AMD EPYC).", "r²SCAN single point with band energies (14 atoms, 144 k-points, bands at 218 k-points): 16 s on 16 vCPUs (AMD EPYC).", "Together these used 75 vCPU-minutes."]}}